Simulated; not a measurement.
{"formula": "Y2MgGeC", "space_group": "P4/mmm", "property": "band gap", "method": {"name": "HSE06, without phonons or spin–orbit coupling", "program": "dft", "known_error": "In our tests HSE06 closed several narrow gaps, of up to 0.3 eV, and an optical one of 0.75 eV. A zero can also be false where the real crystal has a lower symmetry."}, "values": {"band_gap_eV": 0.0}, "structure": {"cell": {"a": 4.864, "c": 4.275}, "sites": [["Y", "2e", 0, 0.5, 0.5], ["Mg", "1a", 0, 0, 0], ["Ge", "1c", 0.5, 0.5, 0], ["C", "1b", 0, 0, 0.5]], "relaxed_in": "r²SCAN", "starting_structure": "a calculated one from the Alexandria database"}, "ground_state": {"method": "r²SCAN", "program": "dft", "energy_above_hull_meV_per_atom": 55, "band_gap_eV": 0.0, "magnetic_order": "none"}, "run_times": {"this_property": ["HSE06 single point with band energies (5 atoms, 224 k-points, bands at 4 k-points): 23 s on 16 vCPUs (Intel Xeon)."]}}